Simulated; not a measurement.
{"formula": "Hg4GeS6", "space_group": "Cc", "property": "electric field gradients and quadrupole couplings", "method": {"name": "r²SCAN+rVV10", "program": "dft", "known_error": "These runs use's own PAW data, which differ from the ground state's."}, "notes": ["The gradients are for atoms at rest. Vzz is the tensor's principal value of largest size. A coupling is the size of eQVzz/h, for the isotope's tabulated quadrupole moment Q (Stone, IAEA, INDC(NDS)-0833, 2021). A site's number counts its element's sites in the structure's order.", "Spin–orbit coupling is left out, which can move the gradients at and beside Hg. In our tests it moved some heavy elements' by next to nothing, and Bi's in Bi₂Se₃ by over half.", "The remaining notes are on the crystal's structure and ground state.", "Without spin–orbit coupling, a narrow gap in r²SCAN+rVV10 of a compound of Sb, Te, Hg or Tl can be too wide as well as too narrow."], "caution": "Some of these results are doubtful; see the notes after them.", "values": {"sites": {"Hg1": {"Vzz_1e21_V_per_m2": -10.8, "asymmetry": 0.23, "Vzz_axis": "at 22° to its shortest bond (to S)", "isotope": "201Hg", "quadrupole_coupling_size_MHz": 101, "highest_NQR_line_MHz": 50.8}, "Hg2": {"Vzz_1e21_V_per_m2": 18.5, "asymmetry": 0.74, "Vzz_axis": "at 87° to its shortest bond (to S)", "isotope": "201Hg", "quadrupole_coupling_size_MHz": 173, "highest_NQR_line_MHz": 94.2}, "Hg3": {"Vzz_1e21_V_per_m2": 19.0, "asymmetry": 0.48, "Vzz_axis": "at 82° to its shortest bond (to S)", "isotope": "201Hg", "quadrupole_coupling_size_MHz": 178, "highest_NQR_line_MHz": 92.3}, "Hg4": {"Vzz_1e21_V_per_m2": -15.8, "asymmetry": 0.62, "Vzz_axis": "at 13° to its shortest bond (to S)", "isotope": "201Hg", "quadrupole_coupling_size_MHz": 148, "highest_NQR_line_MHz": 78.5}, "Ge": {"Vzz_1e21_V_per_m2": -2.4, "asymmetry": 0.95, "isotope": "73Ge", "quadrupole_coupling_size_MHz": 11.4, "highest_NQR_line_MHz": 1.75}, "S1": {"Vzz_1e21_V_per_m2": -6.99, "asymmetry": 0.97, "isotope": "33S", "quadrupole_coupling_size_MHz": 11.7, "highest_NQR_line_MHz": 6.72}, "S2": {"Vzz_1e21_V_per_m2": 8.16, "asymmetry": 0.74, "isotope": "33S", "quadrupole_coupling_size_MHz": 13.7, "highest_NQR_line_MHz": 7.45}, "S3": {"Vzz_1e21_V_per_m2": -9.99, "asymmetry": 0.98, "isotope": "33S", "quadrupole_coupling_size_MHz": 16.8, "highest_NQR_line_MHz": 9.63}, "S4": {"Vzz_1e21_V_per_m2": -3.54, "asymmetry": 0.89, "isotope": "33S", "quadrupole_coupling_size_MHz": 5.93, "highest_NQR_line_MHz": 3.33}, "S5": {"Vzz_1e21_V_per_m2": 10.2, "asymmetry": 1.0, "isotope": "33S", "quadrupole_coupling_size_MHz": 17.1, "highest_NQR_line_MHz": 9.85}, "S6": {"Vzz_1e21_V_per_m2": -2.73, "asymmetry": 0.61, "isotope": "33S", "quadrupole_coupling_size_MHz": 4.59, "highest_NQR_line_MHz": 2.43}}}, "structure": {"cell": {"a": 12.372, "b": 7.196, "c": 12.381, "beta": 109.43}, "sites": [["Hg", "4a", 0, 0.0618, 0], ["Hg", "4a", 0.1316, 0.3007, 0.3439], ["Hg", "4a", 0.3121, 0.3803, 0.6938], ["Hg", "4a", 0.3328, 0.0965, 0.0068], ["Ge", "4a", 0.0603, 0.2358, 0.755], ["S", "4a", 0.1058, 0.484, 0.6721], ["S", "4a", 0.1358, 0.2797, 0.9417], ["S", "4a", 0.1385, 0.0083, 0.2049], ["S", "4a", 0.319, 0.2522, 0.5052], ["S", "4a", 0.3731, 0.2583, 0.2048], ["S", "4a", 0.4421, 0.2647, 0.8853]], "relaxed_in": "r²SCAN+rVV10", "starting_structure": "a calculated one from the Materials Project"}, "ground_state": {"method": "r²SCAN+rVV10", "program": "dft", "energy_above_hull_meV_per_atom": 18, "magnetic_order": "none"}, "notes_on_the_results": {"notes": ["We haven't compared a gradient at Hg1, Hg2, Hg3 and Hg4 with measurement, so the known error doesn't cover it.", "Where the asymmetry is near 1, Vzz's sign and axis say little."]}, "run_times": {"this_property": ["r²SCAN+rVV10 single point with electric field gradients (22 atoms, 81 k-points): 42 s on 4 vCPUs (Intel Xeon)."]}}